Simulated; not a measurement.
{"formula": "CaZnSn2", "space_group": "P4/mmm", "property": "relaxed structure and formation energy", "method": {"name": "r²SCAN", "program": "dft", "known_error": "On alloys and other crystals with few anions or none in our tests, it missed measured formation enthalpies by 0.05 eV per atom and volumes by 1.5% on average. Its competing phases and elements may have used any of our builds. Put on one zero, their energies agreed within 0.13 meV per atom in nine of ten, but about one magnetic run in fifty ended in another state."}, "notes": ["A learned potential took the relaxation's first steps, and DFT finished it. No distortion of lower symmetry was looked for, except any that an order of spins or orbitals brings, so the crystal may be unstable against one.", "The values with spin–orbit coupling rest on a further run, with no atom moved. All the others leave it out.", "The hull is built from a list of measured and predicted phases of these elements, in the same method. Most of those were relaxed by a learned potential and then loosely by DFT, which in a few left the potential's cell as it was.", "The states at the Fermi level are averaged over about 0.1 eV.", "The formation energy is relative to fcc Ca, hcp Zn and grey Sn.", "Our list of phases has no other structure of this formula, so none was compared.", "r²SCAN puts grey tin, the reference for Sn, about 0.1 eV per atom too far below white tin, the metal (against the real difference in Mehl et al., arXiv:2010.07168). So a metal's formation energy can be about 0.1 eV too high for each Sn atom, as our fit to measured intermetallics also finds, with a wide scatter. That changes its energy above the hull only where elemental Sn is a competing phase."], "structure": {"cell": {"a": 4.623, "c": 4.464}, "sites": [["Ca", "1a", 0, 0, 0], ["Zn", "1c", 0.5, 0.5, 0], ["Sn", "2e", 0, 0.5, 0.5]], "relaxed_in": "r²SCAN", "before_relaxation": {"source": "a calculated one from the Alexandria database", "space_group": "P4/mmm", "cell": {"a": 4.63, "c": 4.529}, "sites": [["Ca", "1a", 0, 0, 0], ["Zn", "1c", 0.5, 0.5, 0], ["Sn", "2e", 0, 0.5, 0.5]]}}, "values": {"formation_energy_eV_per_atom": -0.281, "energy_above_hull_meV_per_atom": 161, "cohesive_energy_eV_per_atom": 2.8, "band_gap_eV": 0.0, "states_at_fermi_level_per_eV_per_atom": 0.39, "unenhanced_sommerfeld_coefficient_mJ_per_K2_per_mol_of_atoms": 0.91, "density_g_per_cm3": 5.97, "volume_Å3_per_atom": 23.85, "magnetic_order": "none", "formation_energy_with_spin_orbit_eV_per_atom": -0.281, "band_gap_with_spin_orbit_eV": 0.0, "states_at_fermi_level_with_spin_orbit_per_eV_per_atom": 0.39, "dimensions_of_bonding": 3, "is_polar": false, "nearest_neighbours_Å": {"Ca–Sn": 3.21, "Zn–Sn": 3.21}, "neighbours": {"Ca": "8 Sn at 3.21 Å and 4 Zn at 3.27 Å [cuboctahedron]", "Zn": "8 Sn at 3.21 Å and 4 Ca at 3.27 Å", "Sn": "4 Ca at 3.21 Å, 4 Zn at 3.21 Å and 4 Sn at 3.27 Å [cuboctahedron]"}, "lowest_mixture_of_other_formulas": [{"formula": "CaZnSn", "space_group": "P6_3mc", "share_of_atoms": 0.75, "formation_energy_eV_per_atom": -0.59, "structure_is_from": "the Materials Project"}, {"formula": "Sn", "share_of_atoms": 0.25}], "energy_above_that_mixture_meV_per_atom": 161}, "notes_on_the_results": {"notes": ["No moments survive from a start with parallel spins."]}, "run_times": {"relaxation_and_ground_state": ["The learned potential PET-MAD, first guess at the structure, which DFT may not use (4 atoms): 10 s on 4 vCPUs (AMD EPYC).", "r²SCAN single point, 3 runs (4 atoms): from 5 s (320 k-points, light settings) to 8 s (320 k-points, spin-polarised, light settings) on 4 vCPUs (Intel Xeon), summing to 19 s.", "r²SCAN relaxation (4 atoms, 392 k-points, 5 steps): 9 s on 4 vCPUs (Intel Xeon).", "r²SCAN relaxation (4 atoms, 2,200 k-points, 4 steps): 9 s on 16 vCPUs (Intel Xeon).", "r²SCAN single point with band energies (4 atoms, 432 k-points, bands at 201 k-points): 13 s on 4 vCPUs (Intel Xeon).", "r²SCAN single point with density of states (4 atoms, 1,458 k-points): 16 s on 4 vCPUs (Intel Xeon).", "r²SCAN+SOC single point with density of states (4 atoms, 1,458 k-points): 12 s on 16 vCPUs (Intel Xeon).", "Together these used 10 vCPU-minutes."]}}